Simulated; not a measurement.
{"formula": "Nb2PtSe4S2", "space_group": "C2/m", "property": "orbital make-up of the electronic states", "method": {"name": "r²SCAN+rVV10, with Löwdin's projections of the states", "program": "our DFT code", "known_error": "In our tests on 61 crystals, our DFT code and VASP agreed within 0.05 eV on a centre and 1 point on a share nine times in ten, but another choice of orbitals often changes a share by 10 to 60% of itself, and typically moves a centre by 0.1 eV, or by 0.3 for an early metal's d and 0.7 for a metal's p."}, "notes": ["Our DFT code projects the states on free atoms' orbitals, made orthogonal by Löwdin's method, and our own script averages over energy, so counts and shares are approximate.", "A shell's centre is the mean energy of the middle 80% of its filled states, over all its element's atoms, and its marks are the means around their 10% and 90% points. Its count includes its share of the bonds, so a formally empty shell has one too.", "Energies are from the Fermi level, and states are counted down to −12 eV, or −17 for Nb 4d, Se 4p and S 3p. A shell may have gaps between its marks, so its centre is a mean and needn't be a level. Weight in a distant band can pull a mark far out, and the centre too.", "Densities of states are of both spins, and are converged to about 5%, except beside narrow peaks and in dips. Those at the Fermi level are averaged over about 0.1 eV, so beside a steep edge they take in its tail.", "The rest of the states lies in shells that aren't named, such as most elements' outer s, or in no orbital, as between the atoms. Most metals' empty p shells aren't projected on, so their neighbours' counts and shares take in part of that weight.", "These states are calculated without spin–orbit coupling, which would split Pt 5d and Se 4p."], "values": {"filled_shells": {"Pt 5d": {"electrons_per_atom": 8.6, "centre_eV": -3.51, "lower_mark_eV": -5.8, "upper_mark_eV": -1.4}, "Nb 4d": {"electrons_per_atom": 4.0, "centre_eV": null, "lower_mark_eV": null, "upper_mark_eV": -1.1}, "Se 4p": {"electrons_per_atom": 4.3, "centre_eV": -3.2, "lower_mark_eV": -5.6, "upper_mark_eV": -1.1}, "S 3p": {"electrons_per_atom": 4.4, "centre_eV": -3.72, "lower_mark_eV": -6.0, "upper_mark_eV": -1.4}}, "states_at_the_fermi_level_per_eV_per_atom": 0.14, "mean_states_per_eV_per_atom_in_ranges_from_the_fermi_level": {"−1.5 to 0 eV": 0.47, "−0.3 to 0 eV": 0.18, "0 to 0.3 eV": 0.12, "0 to 1.5 eV": 0.31}, "shares_at_the_fermi_level_percent": {"Nb 4d": 50, "Se 4p": 23, "S 3p": 10, "Pt 5d": 9, "the rest": 8}, "states_at_the_fermi_level_per_eV_per_atom_of_its_element": {"Pt 5d": 0.12, "Nb 4d": 0.32, "Se 4p": 0.075, "S 3p": 0.063}}, "structure": {"cell": {"a": 12.395, "b": 3.343, "c": 10.158, "beta": 115.15}, "sites": [["Pt", "2a", 0, 0, 0], ["Nb", "4i", 0.325, 0, 0.7161], ["Se", "4i", 0.0005, 0, 0.2422], ["Se", "4i", 0.3394, 0, 0.4541], ["S", "4i", 0.2068, 0, 0.1236]], "relaxed_in": "r²SCAN+rVV10", "starting_structure": "a calculated one from the Open Quantum Materials Database"}, "ground_state": {"method": "r²SCAN+rVV10", "program": "our DFT code", "energy_above_hull_meV_per_atom": 21, "magnetic_order": "none"}, "notes_on_the_results": {"notes": ["Part of Nb 4d lies far down, among the s bands, which pull its lower mark down to −9.6 eV, and can pull its centre too, which comes out at −3.44 eV, so neither is given as a value.", "Within 1.5 eV of the Fermi level the density of states, per eV and atom and averaged over about 0.1 eV, is highest (1.10) at −1.30 eV. Within 1.5 eV of the Fermi level it is lowest (0.11) at +0.25 eV."]}, "run_times": {"this_property": ["Our DFT code, r²SCAN+rVV10 single point with density of states (9 atoms, 11×11×11 k-mesh, 21×21×21 k-mesh for the density of states): 3.0 min on 16 vCPUs (AMD EPYC)."]}}